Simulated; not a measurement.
{"formula": "KBiS2", "space_group": "R-3m", "property": "point defect", "of": {"defect": "Bi on K's site"}, "method": {"name": "r²SCAN+rVV10 supercell at one k-point, searched from several starting structures in PBEsol, corrected for its size, and set against HSE06's band edges", "program": "VASP 6.6.1, with our DFT code for the band edges and the permittivity, and pydefect 0.10.1 for the correction"}, "notes": ["Charges from +4 to +2 were calculated, in a supercell of 48 atoms whose images lie 11.3 Å apart. There, at one mean-value k-point, away from Γ, VASP relaxed nine defect structures with PBEsol, and then, with r²SCAN+rVV10, the best at each charge that the defect held. A relaxation stops, often at its first step in the second functional, once it is predicted to gain under 4 meV more in the first or 8 meV in the second, and that gain is counted. One that runs out of steps may have up to 50 meV left. The size correction (after Kumagai and Oba) uses a static permittivity of 8 to 60 by axis.", "Only the nearest neighbours are listed, so longer bonds may be left out.", "The remaining notes are on the crystal's structure and ground state.", "Without spin–orbit coupling, the gap in r²SCAN+rVV10 of a compound of Pb, Bi or Po can be far wider than the real one, as it is in PbTe and Bi₂Te₃.", "With spin–orbit coupling a gap in r²SCAN+rVV10 is usually too narrow, so it needn't be nearer the real one than the gap without."], "caution": "Some of these results are doubtful; see the notes after them.", "structure": {"cell": {"a": 4.105, "c": 22.032}, "sites": [["K", "3a", 0, 0, 0], ["Bi", "3b", 0, 0, 0.5], ["S", "6c", 0, 0, 0.2382]], "relaxed_in": "r²SCAN+rVV10", "starting_structure": "a measured one from the Crystallography Open Database"}, "values": {"host_band_gap_eV": 2.14, "stable_charges": [2, 1, 0], "further_charges_may_be_stable": true, "transition_levels": [{"charges": "+2/+1", "above_valence_band_eV": 2.12, "below_conduction_band_eV": 0.02, "kind": "shallow donor"}, {"charges": "+1/0", "above_valence_band_eV": 2.13, "below_conduction_band_eV": 0.0, "kind": "shallow donor"}], "formation_energy_with_fermi_level_at_valence_band_top_eV": {"+2": -2.74, "+1": -0.61, "0": 1.52}, "formation_energy_with_fermi_level_in_mid_gap_eV": -0.6, "growth_for_these_energies": {"favours_the_defect": "most", "chemical_potentials_from_elements_at_0_K_eV": {"Bi": 0.0, "K": -2.29}, "in_equilibrium_with": ["elemental Bi", "solid K₂Bi₈S₁₃ (structure by analogy)"]}, "opposite_growth": {"chemical_potentials_from_elements_at_0_K_eV": {"Bi": -1.22, "K": -1.97}, "in_equilibrium_with": ["solid K₃BiS₃", "solid K₂S₃ from the Materials Project"], "adds_to_formation_energy_eV": 1.54}}, "ground_state": {"method": "r²SCAN+rVV10", "program": "our DFT code", "energy_above_hull_meV_per_atom": 0, "magnetic_order": "none"}, "notes_on_the_results": {"notes": ["Aligned by the mean electrostatic potential, HSE06's valence-band top lies 0.27 eV below r²SCAN+rVV10's, and its conduction-band bottom 0.09 eV above r²SCAN+rVV10's, whose gap is 1.78 eV with the supercell's settings. These values leave out spin–orbit coupling, which narrows the ground state's gap by 0.55 eV. Unless it is said below, a deep level stays put while those edges move, so its depth changes by that edge's shift.", "The level (+2/+1) is shallow: no supercell had that charge, and a hydrogen-like model with a calculated band mass of 0.28 free-electron masses binds it by roughly 0.017 eV. The level (+1/0) is shallow: no supercell had that charge, and a hydrogen-like model with a calculated band mass of 0.28 free-electron masses binds it by under 0.01 eV.", "At a charge of +2, it has 6 S at 2.88 to 2.95 Å, where K had 6 S at 3.16 Å.", "No run was made at a charge of +1 and 0, so a deeper state there isn't ruled out. No run was made at a negative charge, since the search stops where PBEsol shows no level of the defect's own for more electrons, so such a state isn't ruled out.", "With the Fermi level less than 1.37 eV above the valence-band top its energy is below zero, so it would form until it had pushed the Fermi level back.", "The remaining notes are on the crystal's structure and ground state.", "Learned potentials relaxed some other structures of this formula and put them higher, and DFT didn't calculate them, so one may still be lower."], "on_the_method": {"known_error": "This sort of defect wasn't checked systematically, but donors' levels deeper than 0.1 eV were 0.4 eV from measured ones on average, and anion vacancies' 0.6 eV; formation energies were 0.5 eV off for Schottky and Frenkel pairs, nearly all in halides, and a like calculation of neutral oxygen vacancies was 0.8 eV off."}}, "run_times": {"this_property": ["Our DFT code, r²SCAN single point, 2 runs (4 atoms): 4 s (100 k-points) and 6 s (392 k-points) on 4 vCPUs (AMD EPYC).", "Our DFT code, r²SCAN single point with band energies, 4 runs (4 atoms, 100 k-points): from 4 s (bands at 15 k-points) to 7 s (bands at 69 k-points) on 4 vCPUs (AMD EPYC), summing to 22 s.", "Our DFT code, HSE06 single point with band energies (4 atoms, 100 k-points, bands at 5 k-points): 34 s on 16 vCPUs (AMD EPYC).", "Our DFT code, r²SCAN single point with band energies (4 atoms, 196 k-points, bands at 4 k-points): 7 s on 4 vCPUs (AMD EPYC).", "Our DFT code, r²SCAN DFPT Γ-point phonons, permittivity and Born charges with their ground state (4 atoms, 196 k-points, further k-points of its own for the field's response): 22 s on 4 vCPUs (AMD EPYC).", "Our DFT code, r²SCAN DFPT Γ-point phonons with their ground state (4 atoms, 578 k-points): 13 s on 16 vCPUs (AMD EPYC).", "pydefect, finite-size charge corrections, 10 runs: 2 to 3 s each on 4 vCPUs (AMD EPYC), summing to 21 s.", "Its runs, timed or not, include those on the perfect crystal, and any on an element, but not those behind its hull of competing phases."]}}